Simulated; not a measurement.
{"formula": "Rb3InBr4", "space_group": "I4/mmm", "property": "refractive index and optical absorption", "method": {"name": "r²SCAN+rVV10 by independent particles, moved to HSE06's gap, without excitons, local fields, phonons or spin–orbit coupling", "program": "dft", "known_error": "In our tests on 54 crystals with direct gaps over 1.2 eV, it missed the refractive index measured below the gap by 3% on average, while Abbe numbers were about a quarter too high, and absorption near the edge was often only half the measured."}, "notes": ["The onsets share the error of HSE06's gap. In our tests on 31 oxides and halides of Zn, Cd, Ga, In, Ge, Sn or Sb, HSE06's gap was nearly always narrower than the measured one, by 0.55 eV on average.", "Coordinates of k are in the reciprocal axes of the conventional cell.", "The remaining notes are on the crystal's structure and ground state.", "The gap of a halide in r²SCAN+rVV10 is typically 25 to 35% too narrow, by our tests."], "caution": "Some of these results are doubtful; see the notes after them.", "structure": {"cell": {"a": 6.769, "c": 13.536}, "sites": [["Rb", "2a", 0, 0, 0], ["Rb", "4d", 0, 0.5, 0.25], ["In", "2b", 0, 0, 0.5], ["Br", "4c", 0, 0.5, 0], ["Br", "4e", 0, 0, 0.2555]], "relaxed_in": "r²SCAN+rVV10", "starting_structure": "a calculated one from the Alexandria database"}, "values": {"refractive_index_at_long_wavelengths": 1.81, "electronic_permittivity": 3.27, "refractive_index_at_589_nm": 1.89, "refractive_index_at_589_nm_by_polarisation": {"across c": 1.91, "along c": 1.84}, "birefringence_at_long_wavelengths": 0.038, "birefringence_at_589_nm": 0.071, "abbe_number": 12, "onset_of_direct_absorption_at_1_per_μm_eV": 3.33, "onset_above_band_gap_eV": 0.03, "onset_of_direct_absorption_at_10_per_μm_eV": 3.46, "direct_absorption_at_589_nm_per_μm": 0, "efficiency_of_an_ideal_solar_cell_0.5_μm_thick_by_direct_absorption_percent": 2.1}, "ground_state": {"method": "r²SCAN+rVV10", "program": "dft", "energy_above_hull_meV_per_atom": 28, "magnetic_order": "none"}, "notes_on_the_results": {"notes": ["Every transition is moved up by 0.46 eV, which makes the least direct gap 3.33 eV, as in HSE06. The band gap in HSE06 is 3.31 eV, and without phonons nothing is absorbed between the two.", "The transition across r²SCAN+rVV10's least direct gap, at the zone-boundary point k = (0.5, 0.5, 0), is allowed: its Kane energy 2|p|²/m is 2.60 eV, as a mean over polarisations (3.9 across c and 0.00 along c). Another strong transition lies only 0.15 eV higher, and isn't counted.", "Some polarisation reaches 1 per μm at 3.33 eV, and at 4.04 eV all of them do, a spread of 0.70 eV. By axis, it is first reached at 3.33 eV across c and 4.04 eV along c.", "Up to 10 eV, the mean ε₂, smoothed by 0.1 eV, has 5 peaks, of which the lowest in energy and the most prominent are 2.7 at 4.2 eV, 2.5 at 5.6 eV, 4.2 at 6.3 eV and 3.4 at 8.9 eV.", "Spin–orbit coupling, which is left out, narrows the band gap by 0.09 eV, and may move the onsets by as much."]}, "run_times": {"this_property": ["HSE06 single point with band energies (8 atoms, 32 k-points, bands at 2 k-points): 11 s on 16 vCPUs (Intel Xeon).", "r²SCAN+rVV10 single point with independent-particle optics (8 atoms, 75 k-points, 87 bands, k·p interpolation between the k-points): 43 s on 4 vCPUs (Intel Xeon).", "r²SCAN+rVV10 single point with independent-particle optics (8 atoms, 75 k-points, 1 k-point for the optics, 21 empty bands): 29 s on 4 vCPUs (Intel Xeon).", "Together these used 7.7 vCPU-minutes."]}}